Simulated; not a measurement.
{"title": "HBr splitting its H–Br bond, from starts over In and PH, on InP(100)-(2×2), ending in P dimers with one H each", "sort": "an etchant's dissociation", "process": "chemical etching, by neutral molecules or atoms in a vacuum, with no ions, light or solvent", "equation": "*PH + HBr(g) → Br (on 2 In) + *PH–H", "notation": "A star marks an atom that is bound to the rest of the solid, a dot a dangling bond, and (g) one molecule or atom in the gas.", "surface": "InP(100)-(2×2), ending in P dimers with one H each.", "molecules": ["HBr, hydrogen bromide"], "series": [{"series": "A molecule parts over two of the surface's atoms (the proton's relay: none; the surface: InP(100)-(2×2), ending in P dimers with one H each; the atoms to which its halves are drawn: In and PH)", "what_changes": "the etchant", "here": "HBr"}], "method": {"slab": "The slab was cut from the bulk crystal, with 9 atomic layers and a back of P dimers with one H each, which fills its bands. The lowest 4 layers and their H are held. For this record DFT relaxed all but the 36 held atoms of the slab's 80 (In₃₂P₄₀H₈), in a periodic cell of 11.77 by 11.77 Å at 90° (1.39 nm²) that is 30 Å high.", "dft": "Plane-wave PAW DFT, with a cutoff of 510 eV (around which the plane waves fade out), a 2×2 mesh of k-points shifted from Γ by 0.5 and 0.5 of a step, Gaussian smearing of 0.01 eV and a dipole correction. Each gas is one molecule in a box, at the same cutoff. Structures were converged on r²SCAN+rVV10's own forces, to 0.03 eV/Å unless a doubt says otherwise, by our optimiser, in which a learned potential only chooses the next point. Each energy is then a single point with a search for lower electronic states, magnetic ones included. The values in HSE06-D3(BJ), rev-vdW-DF2, RPBE and ωB97M-V are such single points on r²SCAN+rVV10's structures, and not those methods' own minima or saddles. RPBE has no dispersion term, so can put a state that dispersion binds, as it does a large adsorbed molecule, far too high.", "search": "Paths were searched with the potential PET-MAD (PET-MAD-S 1.6, learned from r²SCAN without spin), with D3(BJ) added. From 2 choices of reacting atoms it relaxed 96 poses with the bonds half made, tried to climb from 2 of them to saddles, and drove the bonds from 10 other starts, and found 10 paths, repeats included. The choices were of these sorts: over two bonded atoms; over two atoms that aren't bonded. 4 of the lowest paths were then tried in DFT. The record gives one that runs downhill from the gas if there is one, and otherwise the lowest, preferring those without side reactions. Each saddle has a negative curvature in DFT, and was followed down on both sides. A lower path, or another reaction altogether, may exist. Any barrier between the gas and the path's start wasn't searched for in DFT. Beside those counts, a second search from 22 new starts, with another learned potential, offered DFT two further paths.", "zero_point_terms": "They are harmonic, from the vibrations of 10 atoms at and around the reacting bonds, with all the others held.", "warnings": "The optimiser's points go through the program's interface for dynamics, which can warn of a trajectory's energy whenever the search jumps to an unrelated structure. A real change of electronic state at a given structure shows against its single point, and is then listed as a doubt."}, "known_errors": ["This sort of step hasn't been checked against measurements. Where 17 saddles from the same search were set against experiments, mostly for small molecules on silicon and metals, r²SCAN+rVV10's energy from the gas was off by 0.38 eV on average (70% of their mean size), and too low in 16.", "In a random 44 steps with a whole barrier, a harder search from another seed moved that by a mean 0.04 eV (3%), and lowered no highest saddle by over 0.05 eV, but in two it found only a barrier 0.3 or 0.5 eV (5 or 48%) higher. Of eight with a partial or stray path, it lowered one by 1.05 eV (75% of those barriers' mean). Of 11 with no barrier, it gave a saddle in one. ", "Energies are electronic ones, extrapolated to no smearing, with no zero-point, thermal or entropy terms and no spin–orbit coupling. They hold for this slab and coverage, and the slab's size wasn't varied for this case."], "reacting_bonds": {"mechanism_searched": "The molecule's Br is drawn towards In, but may end elsewhere. Its H goes to PH.", "site_and_mechanism": "over two bonded atoms", "bonds_to_form": ["P69–H82"], "bonds_to_break": ["Br81–H82"], "pairs_that_the_search_drew_together": ["In57–Br81"]}, "outcome": "One saddle was found on the path.", "values": [{"quantity": "barrier", "definition": "The energy of the saddle less that of the path's start.", "eV": {"r²SCAN+rVV10": 0.56, "HSE06-D3(BJ)": 0.64, "rev-vdW-DF2": 0.5, "RPBE": 0.56, "ωB97M-V": 0.68}, "agreement": "The slab's 4 methods with dispersion span 0.18 eV, or 32% of r²SCAN+rVV10's value.", "zero_point_term_to_add_eV": {"r²SCAN+rVV10": -0.04}}, {"quantity": "saddle's energy from the gas", "definition": "The energy of the saddle less that of the reactants apart. It's negative where the saddle lies below the gas's level.", "eV": {"r²SCAN+rVV10": 0.08, "HSE06-D3(BJ)": 0.11, "rev-vdW-DF2": 0.08, "RPBE": 0.54, "ωB97M-V": 0.35}, "agreement": "The slab's 4 methods with dispersion agree on the sign, and span 0.27 eV. RPBE, without dispersion, has the same sign as r²SCAN+rVV10.", "zero_point_term_to_add_eV": {"r²SCAN+rVV10": -0.03}}, {"quantity": "reverse barrier", "definition": "The energy of the saddle less that of the path's end.", "eV": {"r²SCAN+rVV10": 1.33, "HSE06-D3(BJ)": 1.33, "rev-vdW-DF2": 1.26, "RPBE": 1.43, "ωB97M-V": 1.63}, "agreement": "The slab's 4 methods with dispersion span 0.37 eV, or 28% of r²SCAN+rVV10's value.", "zero_point_term_to_add_eV": {"r²SCAN+rVV10": -0.1}}, {"quantity": "adsorption energy", "definition": "The energy of the path's start less that of the reactants apart. It's negative where the gas binds, before it reacts. Only places near the reacting sites were searched.", "eV": {"r²SCAN+rVV10": -0.48, "HSE06-D3(BJ)": -0.53, "rev-vdW-DF2": -0.42, "RPBE": -0.01, "ωB97M-V": -0.33}, "agreement": "The slab's 4 methods with dispersion agree on the sign, and span 0.20 eV, or 42% of r²SCAN+rVV10's value.", "zero_point_term_to_add_eV": {"r²SCAN+rVV10": 0.01}}, {"quantity": "reaction energy", "definition": "The energy of the path's end less that of the reactants apart. It's negative where the step releases energy. The product is the minimum in which this path ends, and may not be the lowest.", "eV": {"r²SCAN+rVV10": -1.25, "HSE06-D3(BJ)": -1.22, "rev-vdW-DF2": -1.18, "RPBE": -0.88, "ωB97M-V": -1.28}, "agreement": "The slab's 4 methods with dispersion agree on the sign, and span 0.10 eV, or 8% of r²SCAN+rVV10's value. RPBE, without dispersion, has the same sign as r²SCAN+rVV10.", "zero_point_term_to_add_eV": {"r²SCAN+rVV10": 0.07}}], "rate_constants": {"about": "log₁₀ of rates in s⁻¹ over one saddle at one site, by harmonic transition-state theory. Each takes its method's energies, and r²SCAN+rVV10's quantum vibrations of the atoms that the zero-point terms cover, with those under 50 cm⁻¹ raised to that. The spread is that of the methods with dispersion. It isn't the whole error, since tunnelling, other paths, anharmonic motion and the other atoms' entropy are left out. None is given where a barrier is too low for the theory, or from a molecule that the method binds by under 3kT. They haven't been checked against measurements, and aren't rates of growth or etching.", "tables": [{"of": "From the gas over the saddle. It's for a free site and an ideal gas at 1 Torr, and holds while adsorbed molecules mostly desorb again. None is given where they would mostly fill the site.", "rates": [{"celsius": 25, "log10_per_second": {"r²SCAN+rVV10": 1.9, "HSE06-D3(BJ)": 1.4, "rev-vdW-DF2": 1.8, "RPBE": -6.0, "ωB97M-V": -2.7}, "spread_in_decades": 4.6}, {"celsius": 250, "log10_per_second": {"r²SCAN+rVV10": 2.3, "HSE06-D3(BJ)": 2.0, "rev-vdW-DF2": 2.2, "RPBE": -2.2, "ωB97M-V": -0.3}, "spread_in_decades": 2.6}, {"celsius": 600, "log10_per_second": {"r²SCAN+rVV10": 2.6, "HSE06-D3(BJ)": 2.5, "rev-vdW-DF2": 2.6, "RPBE": 0.0, "ωB97M-V": 1.1}, "spread_in_decades": 1.5}]}, {"of": "From the path's start over the saddle. The molecule can desorb instead, so this doesn't rank gases by how readily they react.", "rates": [{"celsius": 25, "log10_per_second": {"r²SCAN+rVV10": 3.8, "HSE06-D3(BJ)": 2.4, "rev-vdW-DF2": 4.7, "RPBE": null, "ωB97M-V": 1.7}, "spread_in_decades": 3.0}, {"celsius": 250, "log10_per_second": {"r²SCAN+rVV10": 7.6, "HSE06-D3(BJ)": 6.8, "rev-vdW-DF2": 8.1, "RPBE": null, "ωB97M-V": 6.4}, "spread_in_decades": 1.7}, {"celsius": 600, "log10_per_second": {"r²SCAN+rVV10": 9.7, "HSE06-D3(BJ)": 9.2, "rev-vdW-DF2": 10.0, "RPBE": null, "ωB97M-V": 9.0}, "spread_in_decades": 1.0}]}, {"of": "Backwards from the path's end over the saddle.", "rates": [{"celsius": 25, "log10_per_second": {"r²SCAN+rVV10": -8.7, "HSE06-D3(BJ)": -8.8, "rev-vdW-DF2": -7.6, "RPBE": -10.4, "ωB97M-V": -13.9}, "spread_in_decades": 6.3}, {"celsius": 250, "log10_per_second": {"r²SCAN+rVV10": 0.2, "HSE06-D3(BJ)": 0.2, "rev-vdW-DF2": 0.9, "RPBE": -0.8, "ωB97M-V": -2.7}, "spread_in_decades": 3.6}, {"celsius": 600, "log10_per_second": {"r²SCAN+rVV10": 5.0, "HSE06-D3(BJ)": 5.0, "rev-vdW-DF2": 5.4, "RPBE": 4.4, "ωB97M-V": 3.2}, "spread_in_decades": 2.2}]}]}, "notes": ["A separate search over sites and conformers found no product of this equation alone that lies more than 0.05 eV below this path's."], "states": {"about": "All of these are r²SCAN+rVV10's, unless a key names another method. An atom's number is its place in the cell, and a bonded neighbour is any atom within about 1.3 times the sum of the covalent radii, which at a saddle can be a mere contact. Energies count from the surface before the step, with any arriving gas far away. An imaginary wavenumber is from DFT's curvature along a direction that the optimiser's model gave, so its size is a lower limit. Stiff vibrations are the harmonic ones above 1300 cm⁻¹, of the atoms around the reacting bonds alone. Bader's charges are left out where their basins were doubtful, and on a slab with covalent bonds between like atoms, where their signs can mislead. Löwdin's are on another scale, and are too positive by the electrons that their orbitals miss, as their mean shows. A slab's gap and edges are those of the whole thin slab at its k-points, surface states and underside included, so they aren't the material's own. Those points omit Γ, so they can overstate even the slab's gap, and serve only to compare states. Where a molecule has no bound empty level, its LUMO is a state of its box. The dipole is the whole cell's, and is positive where its positive end is on top.", "in_order": [{"state": "the surface before the step", "is": "a minimum", "stiff_vibrations_per_cm": [2394], "bonded_neighbours_Å": {"In57": "P54 2.54, P70 2.57, P49 2.61, P69 2.64", "P69": "H79 1.42, P66 2.24, In64 2.64, In57 2.64"}, "loewdin_charges_e": {"In57": 0.3, "P69": 0.06, "mean of all atoms": 0.03}, "gap_eV": {"r²SCAN+rVV10": 1.31, "HSE06-D3(BJ)": 1.73}, "band_edges_from_the_vacuum_eV": {"r²SCAN+rVV10": {"highest_filled": -5.02, "lowest_empty": -3.7}, "HSE06-D3(BJ)": {"highest_filled": -5.25, "lowest_empty": -3.52}}, "dipole_e_Å": 0.02}, {"state": "the arriving gas", "is": "a molecule of HBr", "lengths_Å": {"Br81–H82": 1.42}, "stiff_vibrations_per_cm": [2637], "bonded_neighbours_Å": {"Br81": "H82 1.42", "H82": "Br81 1.42"}, "loewdin_charges_e": {"Br81": -0.14, "H82": 0.22, "mean of all atoms": 0.04}, "homo_lumo_gap_eV": {"r²SCAN+rVV10": 6.8, "HSE06-D3(BJ)": 7.31}}, {"state": "the path's start", "is": "a minimum", "energy_eV": -0.48, "lengths_Å": {"P69–H82": 4.03, "Br81–H82": 1.53, "In57–Br81": 3.68}, "stiff_vibrations_per_cm": [1417, 2402], "bonded_neighbours_Å": {"In57": "P54 2.54, P70 2.57, P49 2.58, P69 2.63", "P69": "H79 1.41, P66 2.24, In57 2.63, In64 2.64", "Br81": "H82 1.53", "H82": "Br81 1.53"}, "loewdin_charges_e": {"In57": 0.3, "P69": 0.07, "Br81": -0.21, "H82": 0.15, "mean of all atoms": 0.03}, "gap_eV": {"r²SCAN+rVV10": 1.33, "HSE06-D3(BJ)": 1.74}, "dipole_e_Å": -0.11}, {"state": "the saddle", "is": "a saddle", "energy_eV": 0.08, "lengths_Å": {"P69–H82": 1.8, "Br81–H82": 1.64, "In57–Br81": 3.3}, "angles_deg": {"Br81–H82–P69": 157}, "imaginary_wavenumber_per_cm": 255, "stiff_vibrations_per_cm": [2383], "bonded_neighbours_Å": {"In57": "P70 2.53, P54 2.54, P49 2.56", "P69": "H79 1.42, H82 1.80, P66 2.23, In64 2.65", "Br81": "H82 1.64", "H82": "Br81 1.64, P69 1.80"}, "loewdin_charges_e": {"In57": 0.4, "P69": 0.04, "Br81": -0.25, "H82": 0.11, "mean of all atoms": 0.03}, "gap_eV": {"r²SCAN+rVV10": 1.32, "HSE06-D3(BJ)": 1.74}, "dipole_e_Å": -0.18, "other_bonds_since_the_reactants": "In57–P69 parted"}, {"state": "the path's end", "is": "a minimum", "energy_eV": -1.25, "lengths_Å": {"P69–H82": 1.42, "Br81–H82": 3.23, "In57–Br81": 2.73}, "stiff_vibrations_per_cm": [2351, 2359], "bonded_neighbours_Å": {"In57": "P54 2.53, P70 2.56, P49 2.57, Br81 2.73", "P69": "H82 1.42, H79 1.42, P66 2.22", "Br81": "In57 2.73, In64 2.73", "H82": "P69 1.42"}, "loewdin_charges_e": {"In57": 0.38, "P69": 0.1, "Br81": -0.2, "H82": 0.02, "mean of all atoms": 0.03}, "gap_eV": {"r²SCAN+rVV10": 1.34, "HSE06-D3(BJ)": 1.76}, "dipole_e_Å": -0.09, "other_bonds_since_the_reactants": "In64–Br81 formed, and In57–P69 and In64–P69 parted"}]}, "structures": {"about": "Positions in Å of the reacting groups and the atoms that hold them, with the vacuum along +z. The minima and saddles are r²SCAN+rVV10's. The slab is periodic in its plane, so two bonded atoms may be printed a cell apart.", "the path's start": "P49 7.36 4.40 16.11; P54 4.40 7.36 15.60; In57 5.80 6.09 17.28; In64 2.70 3.01 17.38; P66 2.12 6.73 18.90; P69 3.68 5.17 18.53; P70 6.71 7.98 18.77; H79 4.06 4.87 19.86; Br81 7.74 5.08 20.24; H82 7.21 6.49 19.95", "the saddle": "P49 7.42 4.39 16.06; P54 4.41 7.29 15.68; In57 6.07 6.20 17.27; In64 2.69 3.07 17.39; P66 1.97 6.85 18.94; P69 3.46 5.18 18.79; P70 6.73 8.02 18.91; H79 3.23 4.63 20.07; Br81 6.49 4.11 19.78; H82 5.17 4.95 19.30", "the path's end": "P49 7.43 4.39 16.07; P54 4.33 7.33 15.74; In57 5.95 6.12 17.26; In64 2.71 2.87 17.29; P66 1.14 7.74 18.98; P69 2.18 6.64 20.61; P70 6.72 7.94 18.88; H79 1.95 7.66 21.58; Br81 4.42 4.42 18.75; H82 3.52 7.06 20.38"}, "run_times": ["search for the step's paths with the learned potential PET-MAD and D3(BJ) (82 atoms): 1,407 s on 16 vCPUs (AMD EPYC).", "starts for a second search with the learned potential PET-MAD and D3(BJ) (82 atoms): 161 s on 8 vCPUs (AMD EPYC).", "searches for saddles and their ends with a learned potential, and not DFT (82 atoms): 24 s on one shared H100.", "single points on a second search's paths with the learned potential PET-MAD and D3(BJ) (82 atoms): 32 s on 4 vCPUs (AMD EPYC).", "r²SCAN+rVV10 relaxation, with the learned potential PET-MAD choosing the steps, 6 runs (80 to 82 atoms): 66 to 218 s each on 16 vCPUs (AMD EPYC, Intel Xeon, Intel Xeon 6975P-C).", "r²SCAN+rVV10 single point, with a search for lower electronic states, 9 runs (80 to 82 atoms): 85 to 321 s each on 16 vCPUs (AMD EPYC, Intel Xeon, Intel Xeon 6975P-C).", "r²SCAN+rVV10 relaxation of a molecule in the DFT code, with the learned potential PET-MAD choosing the steps (2 atoms): 11 s on 8 vCPUs (AMD EPYC).", "r²SCAN+rVV10 single point of a molecule in the DFT code, with a search for lower electronic states (2 atoms): 13 s on 8 vCPUs (AMD EPYC).", "r²SCAN+rVV10 search for saddles and their ends in the DFT code, with the learned potential PET-MAD choosing the steps (82 atoms): 1,195 s on 16 vCPUs (AMD EPYC).", "search for the lowest product with the learned potential PET-MAD and D3(BJ) (82 atoms): 265 s on 16 vCPUs (AMD EPYC).", "rev-vdW-DF2 single point of a molecule in the DFT code, with a search for lower electronic states (2 atoms): 11 s on 8 vCPUs (AMD EPYC).", "RPBE single point of a molecule in the DFT code, with a search for lower electronic states (2 atoms): 6 s on 8 vCPUs (AMD EPYC).", "HSE06-D3(BJ) single point of a molecule in the DFT code, with a search for lower electronic states (2 atoms): 15 s on 8 vCPUs (AMD EPYC).", "ωB97M-V single point of a molecule in the DFT code, with a search for lower electronic states (2 atoms): 37 s on 8 vCPUs (AMD EPYC).", "rev-vdW-DF2 single point, with a search for lower electronic states (80 atoms): 474 s on 16 vCPUs (Intel Xeon).", "RPBE single point, with a search for lower electronic states (80 atoms): 125 s on 16 vCPUs (Intel Xeon).", "HSE06-D3(BJ) single point, with a search for lower electronic states (80 atoms): 1,553 s on 16 vCPUs (Intel Xeon).", "ωB97M-V single point, with a search for lower electronic states (80 atoms): 2,833 s on 16 vCPUs (AMD EPYC).", "rev-vdW-DF2 single points on 3 structures in the DFT code, with a search for lower electronic states (82 atoms): 371 s on 16 vCPUs (AMD EPYC).", "RPBE single points on 3 structures in the DFT code, with a search for lower electronic states (82 atoms): 335 s on 16 vCPUs (Intel Xeon).", "HSE06-D3(BJ) single points on 3 structures in the DFT code, with a search for lower electronic states (82 atoms): 2,685 s on 16 vCPUs (Intel Xeon 6975P-C).", "ωB97M-V single points on 3 structures in the DFT code, with a search for lower electronic states (82 atoms): 9,464 s on 16 vCPUs (AMD EPYC).", "r²SCAN+rVV10 force constants by finite differences in the DFT code, 4 runs (80 to 82 atoms): 1,114 to 2,142 s each on 16 vCPUs (AMD EPYC, Intel Xeon).", "r²SCAN+rVV10 force constants by finite differences in the DFT code (2 atoms): 19 s on 8 vCPUs (AMD EPYC)."]}